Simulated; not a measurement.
{"material": "amorphous Al₆₆Na₃₄ oxide", "family": "silicate glasses and oxynitrides", "design": {"base": "Al", "second": "Na", "second_percent": 34, "third": null, "third_percent": 0, "fourth": null, "fourth_percent": 0, "nitrogen": 0}, "nominal_atomic_percent": {"Al": 30.56, "Na": 15.74, "O": 53.7}, "method": "One cell of this glass, which learned potentials quenched from the melt and DFT then relaxed. One cell's values scatter about the glass's. Springs kept the hot anions from pairing. So fast a quench leaves more disorder than a real glass has, and the composition may really crystallise or unmix. VASP then calculated the cells in r²SCAN+rVV10 at one k-point, without spin. A cell counts as relaxed if no force is over 0.15 eV/Å. A learned potential proposes how the ions follow a strain or a field, and directions in which it slides are pinned. That can leave one cell's modulus a fifth too high. The moduli are Voigt's averages, an upper bound. Neighbours are counted within 1.32 times the cation's usual distance to its three nearest anions, and their means are over the cations. The mean bond length averages each kind of bond's median. The formation energy is from the elements' crystals and molecules, whose runs had their own cutoff and k-meshes, with no correction. The electrons' responses are plain r²SCAN's. The spectrum is of independent electrons on a finer mesh, with the empty bands raised by HSE06's shift. Tauc's line is fitted where α is 30,000 to 200,000 per cm, and no gap is given where it ends well below the cells' lowest transitions. The index is at 633 nm, from ε∞ in a finite field, with that spectrum's dispersion.", "check_against_measurements": {"summary": "Against measurements on dense films and bulk glasses of oxides and oxynitrides, this method's mean error, and its root-mean-square error in a change, were: density 1% low and 5% (45 cases); Young's modulus 18% low and 21% (29 cases); index 1% high and 3% (34 cases); dielectric constant κ 3% low and 37% (76 cases); Tauc gap 13% low and 23% (31 cases, and 1 with no value). Over amorphous materials of all sorts, they were 1% high and 2% for 50 bond lengths, and 1% high and 13% for 53 coordination numbers. No formation energy or thermal conductivity was compared.", "properties": {"density": {"bar": "met", "least_change_taken_as_resolved": "12%"}, "Young's modulus": {"bar": "missed, with an error in a change of 21% (23% among films), against a bar of 11% and 64% for predicting no change", "least_change_taken_as_resolved": "26%"}, "refractive index": {"bar": "missed, with an error in a change of 4.1% among films, against a bar of 3.5% and 19% for predicting no change", "least_change_taken_as_resolved": "7%"}, "dielectric constant κ": {"bar": "missed, with an error in a change of 37% (45% among films), against a bar of 15% and 90% for predicting no change", "least_change_taken_as_resolved": "45%"}, "Tauc gap": {"bar": "missed, with an error in a change of 23%, against a bar of 9% and 39% for predicting no change", "least_change_taken_as_resolved": "26%"}, "mean bond length": {"bar": "missed, with an error in a change of 2.7% among films, against a bar of 2% and 22% for predicting no change", "least_change_taken_as_resolved": "4%"}, "mean coordination number": {"bar": "missed, with an error in a change of 13% (15% among films), against a bar of 10% and 69% for predicting no change", "least_change_taken_as_resolved": "17%"}}}, "atoms_in_the_cell": {"Al": 30, "Na": 16, "O": 53}, "density_g_per_cm3": 2.647, "youngs_modulus_gpa": 87.001, "mean_coordination": 4.478, "mean_bond_length_angstrom": 2.027, "formation_energy_ev_per_atom": -2.912, "bulk_modulus_gpa": 61.852, "shear_modulus_gpa": 34.372, "failures": [], "structure_from_the_learned_potential": {"cubic_cell_side_angstrom": 10.839, "positions_angstrom": {"Al": [[0.416, 6.52, 3.029], [5.629, 3.359, 9.923], [2.498, 1.417, 0.845], [6.193, 6.394, 9.114], [5.49, 0.132, 1.65], [9.254, 7.635, 1.776], [9.114, 0.203, 4.154], [3.131, 6.527, 2.901], [9.171, 6.245, 7.783], [4.55, 8.18, 0.609], [8.073, 1.524, 0.017], [1.633, 3.784, 2.16], [2.062, 6.999, 5.604], [2.462, 9.656, 9.743], [4.037, 1.917, 3.49], [5.444, 4.213, 7.076], [8.588, 10.831, 8.342], [10.051, 8.511, 9.5], [9.29, 4.622, 2.938], [10.357, 1.826, 1.793], [1.165, 7.441, 8.257], [10.026, 1.554, 6.039], [6.954, 8.881, 3.497], [3.133, 4.267, 4.987], [3.928, 7.948, 7.803], [0.172, 4.531, 5.736], [6.517, 1.819, 8.148], [7.528, 6.3, 5.256], [4.988, 6.662, 5.234], [6.46, 2.987, 1.924]], "Na": [[3.714, 9.58, 4.005], [7.231, 3.338, 4.797], [1.406, 1.295, 4.256], [6.337, 0.698, 5.078], [8.746, 3.394, 8.017], [3.574, 1.471, 7.001], [7.259, 8.856, 6.771], [5.314, 10.432, 9.19], [0.558, 10.031, 7.088], [3.223, 5.446, 10.337], [7.39, 8.959, 0.066], [9.994, 8.449, 5.186], [8.963, 4.618, 0.011], [6.306, 6.024, 1.865], [0.238, 9.842, 1.659], [0.443, 1.763, 9.517]], "O": [[6.981, 0.249, 7.584], [8.051, 3.686, 2.005], [4.354, 7.476, 2.217], [4.025, 5.619, 4.167], [8.097, 9.678, 4.544], [10.452, 6.871, 8.87], [4.957, 2.014, 8.934], [10.739, 3.422, 2.496], [9.689, 2.168, 0.2], [9.998, 4.871, 7.097], [8.004, 5.254, 4.022], [1.85, 5.235, 5.746], [6.711, 1.363, 1.174], [2.289, 3.171, 0.659], [10.594, 5.34, 4.202], [5.787, 10.134, 3.155], [4.025, 3.626, 6.29], [9.81, 5.937, 1.797], [5.624, 7.633, 7.986], [0.894, 9.029, 9.141], [3.668, 0.861, 4.794], [1.136, 1.089, 1.909], [3.44, 9.573, 8.248], [9.17, 9.213, 8.171], [0.372, 2.798, 5.752], [2.728, 3.246, 3.561], [6.339, 7.587, 4.627], [2.933, 8.459, 0.056], [9.402, 0.556, 2.495], [9.599, 8.469, 0.291], [10.456, 8.096, 2.954], [1.925, 7.37, 3.895], [10.587, 0.059, 5.208], [5.594, 6.986, 10.647], [8.157, 0.042, 10.012], [8.562, 1.63, 5.065], [8.555, 7.071, 6.374], [5.526, 3.883, 0.716], [0.932, 7.843, 6.57], [6.707, 3.026, 6.944], [5.343, 9.746, 0.446], [9.763, 1.205, 7.764], [1.827, 5.577, 2.158], [5.619, 2.645, 3.423], [2.272, 0.48, 10.231], [3.721, 7.613, 5.992], [6.061, 5.545, 6.072], [2.747, 6.794, 8.442], [7.598, 7.967, 2.163], [7.888, 5.923, 8.957], [5.348, 4.772, 8.802], [3.951, 1.07, 1.868], [7.316, 2.651, 9.609]]}}, "structure_relaxed_by_dft": {"cubic_cell_side_angstrom": 10.831, "positions_angstrom": {"Al": [[0.415, 6.518, 3.027], [5.623, 3.357, 9.918], [2.501, 1.431, 0.831], [6.189, 6.389, 9.119], [5.487, 0.136, 1.637], [9.248, 7.64, 1.781], [9.107, 0.194, 4.147], [3.127, 6.527, 2.901], [9.168, 6.241, 7.782], [4.546, 8.176, 0.621], [8.067, 1.52, 0.016], [1.626, 3.788, 2.153], [2.063, 6.997, 5.606], [2.465, 9.658, 9.743], [4.024, 1.915, 3.482], [5.442, 4.21, 7.07], [8.575, 10.814, 8.331], [10.05, 8.506, 9.497], [9.284, 4.62, 2.935], [10.353, 1.819, 1.784], [1.174, 7.431, 8.264], [10.015, 1.554, 6.028], [6.937, 8.876, 3.493], [3.126, 4.258, 4.987], [3.938, 7.939, 7.802], [0.174, 4.527, 5.73], [6.515, 1.815, 8.141], [7.52, 6.295, 5.254], [4.984, 6.656, 5.22], [6.45, 2.988, 1.927]], "Na": [[3.681, 9.578, 3.93], [7.219, 3.336, 4.79], [1.395, 1.285, 4.244], [6.321, 0.699, 5.072], [8.745, 3.391, 8.023], [3.553, 1.466, 7.0], [7.245, 8.844, 6.757], [5.338, 10.39, 9.153], [0.538, 10.016, 7.099], [3.251, 5.428, 10.333], [7.386, 8.95, 0.073], [9.98, 8.444, 5.19], [8.975, 4.615, 0.02], [6.314, 6.013, 1.875], [0.272, 9.825, 1.664], [0.449, 1.757, 9.499]], "O": [[6.973, 0.245, 7.565], [8.038, 3.693, 1.998], [4.357, 7.489, 2.239], [4.017, 5.609, 4.163], [8.082, 9.668, 4.543], [10.448, 6.866, 8.868], [4.954, 2.012, 8.927], [10.726, 3.42, 2.487], [9.688, 2.158, 0.19], [9.992, 4.866, 7.093], [7.997, 5.251, 4.018], [1.848, 5.232, 5.743], [6.706, 1.366, 1.175], [2.282, 3.183, 0.648], [10.59, 5.332, 4.195], [5.778, 10.137, 3.148], [4.024, 3.617, 6.287], [9.804, 5.94, 1.798], [5.636, 7.644, 8.003], [0.899, 9.022, 9.143], [3.641, 0.854, 4.778], [1.146, 1.095, 1.903], [3.441, 9.559, 8.251], [9.171, 9.203, 8.162], [0.375, 2.793, 5.739], [2.718, 3.246, 3.554], [6.336, 7.582, 4.621], [2.922, 8.475, 0.09], [9.403, 0.546, 2.486], [9.593, 8.474, 0.296], [10.453, 8.097, 2.96], [1.923, 7.365, 3.899], [10.576, 0.052, 5.206], [5.575, 6.967, 10.653], [8.124, 0.038, 9.997], [8.558, 1.632, 5.045], [8.551, 7.064, 6.372], [5.512, 3.88, 0.72], [0.934, 7.838, 6.577], [6.712, 3.029, 6.942], [5.346, 9.737, 0.435], [9.742, 1.204, 7.754], [1.823, 5.579, 2.155], [5.608, 2.641, 3.425], [2.268, 0.493, 10.213], [3.723, 7.592, 6.001], [6.054, 5.544, 6.069], [2.758, 6.786, 8.447], [7.588, 7.967, 2.159], [7.884, 5.918, 8.958], [5.349, 4.768, 8.795], [3.949, 1.073, 1.857], [7.311, 2.65, 9.607]]}}, "run_times": ["melt and quench on the learned potential PET-MAD-S 1.6 (with VASP's single points, to correct its pressure), 6 runs (99 to 100 atoms): 2,953 to 6,864 s each on 4 vCPUs (AMD EPYC, Intel Xeon).", "r²SCAN+rVV10 relaxation in VASP, 6 runs (99 to 100 atoms): 349 to 703 s each on 16 vCPUs (AMD EPYC, Intel Xeon).", "r²SCAN response to a field in VASP, 4 runs (99 to 100 atoms): 494 to 1,934 s each on 16 vCPUs (AMD EPYC, Intel Xeon).", "r²SCAN+rVV10 force constants in VASP, 4 runs (99 to 100 atoms): 808 to 1,168 s each on 16 vCPUs (AMD EPYC, Intel Xeon).", "r²SCAN+rVV10 elastic constants in VASP, 6 runs (99 to 100 atoms): 1,316 to 2,178 s each on 16 vCPUs (AMD EPYC, Intel Xeon).", "HSE06 levels in VASP, 4 runs (99 to 100 atoms): 117 to 137 s each on 16 vCPUs (AMD EPYC, Intel Xeon).", "r²SCAN optical spectrum in VASP, 4 runs (99 to 100 atoms): 408 to 636 s each on 16 vCPUs (AMD EPYC, Intel Xeon)."]}